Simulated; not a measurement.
{"formula": "SrFeRhSi2", "space_group": "I-4m2", "property": "altermagnetism and spin splitting", "method": {"name": "r²SCAN", "program": "dft", "known_error": "Its classing of a given order agreed with a second analysis for all 137 antiferromagnets in our tests, so it is as sure as the calculated order and structure."}, "notes": ["In the calculated order, spins are opposed in half of the Fe–Fe pairs at 4.10 Å and in all at 5.80 Å. The real crystal's pattern can be another.", "The remaining notes are on the crystal's structure and ground state.", "r²SCAN puts the magnetic metals Cr, Fe and Co too low in energy beside many of their compounds, so one that has been made can seem unstable, most of all where that element is among its competing phases.", "r²SCAN can give a metal moments that are too large, or that the real one lacks, and can choose the wrong order."], "caution": "The crystal's structure or ground state is in some doubt; see the notes after the results.", "structure": {"cell": {"a": 4.099, "c": 10.509}, "sites": [["Sr", "2a", 0, 0, 0], ["Fe", "2c", 0, 0.5, 0.25], ["Rh", "2d", 0, 0.5, 0.75], ["Si", "4e", 0, 0, 0.362]], "relaxed_in": "r²SCAN", "starting_structure": "a calculated one, made by putting other elements into a structure from the Materials Project or the Crystallography Open Database and relaxing it with the learned potential PET-OMat"}, "values": {"is_altermagnet": false, "largest_spin_moment_within_a_sphere_μB": 2.09}, "ground_state": {"method": "r²SCAN", "program": "dft", "energy_above_hull_meV_per_atom": 70, "magnetic_order": "antiferromagnetic"}, "notes_on_the_results": {"notes": ["It isn't an altermagnet, since a translation takes one spin's atoms to the other's, which makes the two spins' bands the same at every k-point. None of the orders that were searched is one.", "The remaining notes are on the crystal's structure and ground state.", "In its magnetic order, a distortion strains the crystal by up to 0.6% and shifts atoms by up to 0.02 Å, which is averaged out in the structure that is given."]}}